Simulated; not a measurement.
{"title": "A matched pair for the selective deposition of Mo: MoCl₅, with nPrCOOH as the inhibitor, on Mo(110) and on SiO₂", "precursor": "MoCl₅ [molybdenum pentachloride]", "inhibitor": "nPrCOOH [butanoic acid]", "co-reactant": "H₂ [hydrogen]", "series": ["Selective deposition: MoCl₅ [molybdenum pentachloride], after each inhibitor, on two surfaces. The first is bare Mo(110), and the second is amorphous SiO₂ with 4.1 OH per nm²"], "method": "Plane-wave PAW DFT, on periodic slabs. Learned potentials quenched any glass and proposed the poses and paths, and r²SCAN+rVV10 refined the lowest, so it gives the structures, bond lengths and charges. The other functionals' energies are single points on those structures, with hybrids only where the slab has a gap. A lower pose or path may exist, and only a few sorts of first reaction were searched. On a layer those were up to three sorts at what is left of the surface, and one attack on the inhibitor.", "known_errors": "Such calculations failed our test of whether they predict a measured selectivity. A kinetic rule, which we fixed beforehand, turned their energies into a call of growth on one surface, on the other, or with no selectivity. It was right for 22 of 50 published cases (44%), where always saying “no selectivity” is right for 25. Of the 25 selective cases it got 6 and had 3 backwards, and it called 9 of the other 25 selective. Where all the functionals agreed it was right for 19 of 38. On 24 further cases it got 11, as does that same guess. This tests the slabs, the energies and that rule together, and says nothing of any one energy's accuracy. The simpler comparisons of rates that are given here weren't tested themselves, and neither they nor the methods' agreement should be read as a forecast of whether or where a film grows. Each surface is one small, ideal patch, which is taken to stay as it is. A rate is that of the most reactive site that was found, however scarce, so a face with few such sites can seem as reactive as one with many. Steps, grain boundaries, dirt, later reactions, the precursor's decomposition in the gas and the growth of nuclei are left out, so a ratio of first steps' rates isn't a film's selectivity. This method's transition states missed our check against measurements: r²SCAN+rVV10 put 18 of 19, mostly of small molecules on silicon and metals, lower against the gas than experiments do, and was off by 0.38 eV on average (76% of their mean size, or 3.7 decades in a rate at 250 °C), and rev-vdW-DF2 by 0.30 eV (59%). A second check judged r²SCAN+rVV10's mean errors by pass marks that we fixed beforehand. Its measurements are mostly of small molecules, and its desorptions mostly of weakly bound ones, near 200 K. The 55 free-energy barriers to desorption from metals were 22% off, mostly too high, which passes, but is no better than guessing one value for all (rev-vdW-DF2 was 30% off, mostly too low, and misses). Without Au and Ag r²SCAN+rVV10's error is 32%, which would miss. The 31 on bare oxides and graphite were 18% off, which passes (rev-vdW-DF2 was 29% off, and misses). The 20 prefactors of desorption were 1.5 decades off, mostly too high, which only just passes, but is no better than guessing one value for all. The 16 free-energy barriers to a first reaction on metals were 26% off, mostly too low, which misses (rev-vdW-DF2 was 26% off, mostly too low, and misses). The 14 free-energy barriers to a layer's decomposition on metals were 51% off, mostly too high, which misses, and is no better than guessing one value for all (rev-vdW-DF2 was 50% off, and misses). The worst was four times too high, in a perfect layer that left its fragments no free site, and 3 more layers gave no value. The 10 chances that a precursor reacts at a collision were 4.2 decades off, too high in 8, which misses, and is no better than guessing one value for all (rev-vdW-DF2 was 4.0 decades off, too high in 8, and misses). About half of those references are our estimates from the dose that saturates a face, whereas the calculation is for its best site. The 12 chances that H₂ or CH₄ reacts at a collision with a metal were 1.6 decades off, too high in 12, which passes (rev-vdW-DF2 was 1.0 decades off, too high in 10, and passes). The 43 full layers' densities were 27% off, which misses. On metals the outcome was right for 42 of 43 molecules that react on heating, and 18 of 27 that leave whole, which misses. Another 5 of its slowest cases hadn't ended. No rate was checked for a precursor of Mo, Ru or Hf, on a native oxide, or for any precursor on a layer. The SiO₂ slab isn't in its lowest form. The values here count from the slab as it was prepared, unless they say otherwise.", "definitions": "Energies are electronic ones, in eV, with no zero-point term. A binding energy, a top and a reaction energy count from the surface and the molecule apart, and are negative where they lie lower. A reaction's top is its highest saddle, or what stands in for one, and its products may lie higher still. Its barrier is that top above the whole molecule's bound state, as it's given. No barrier was searched between that state and the gas or a path's start, so the desorption barrier is taken as the binding's size. A reaction's values are those of the site where its path was followed, and its product may lie lower at another. A table of the fastest reaction's rates takes each method's own fastest at each temperature. But on a layer each reaction's way in from the gas was followed too, and gives the top where it's the harder step. A layer's loss counts from the intact layer, with any co-reactant apart. It's that of one of the better-held molecules, so a weaker one may go sooner, and the last ones later. A method that has no value for it is given r²SCAN+rVV10's in the fates. Those and the uptakes are a freshly dosed layer's, before any co-reactant. A star marks what is bound to the surface, and ·H a molecule or ligand that has taken up a hydrogen.", "rates": {"about": "Rates are by transition-state theory, from each named method's energies on r²SCAN+rVV10's structures, with a value for each temperature. The spread is the range of the methods' logarithms. rev-vdW-DF2 and optB88-vdW are close kin, so their agreement shows little. Gases are ideal, with their translation, rigid rotation, symmetry number and spin. Calculated vibrations are r²SCAN+rVV10's harmonic ones, of the whole molecule and of the surface's light atoms that it engages. A small imaginary one counts as real, and any under 50 cm⁻¹ is raised to that. Vibrations from the clean face are r²SCAN+rVV10's harmonic ones for the same sort of state without the inhibitor, so they leave out any entropy that crowding takes. Estimated vibrations come from a rule of ours, which turns a gas's rigid motions into soft vibrations and is fitted to calculated ones, so their prefactors are only typical ones. On 919 calculated states, most of them outside that fit, it misses the free energy's thermal part by 12% on average (about 13-fold in a rate at 280 °C), and by far more with bulky ligands, so it's shifted to match a like calculated state where there is one. Every site is taken to cover 0.2 nm², to match the calculated one, to ignore its neighbours and to trap each molecule that strikes it while it's empty. Desorption follows from that by detailed balance. “At once” marks a constant over kT/h, about 10¹³ s⁻¹, where this theory fails and no spread is given. A reaction's rate is how fast an unreacted site is converted for good, if that were its only reaction. A product can fall back until its by-product leaves, or until a further step uses it up, which is assumed to take a second. Only the time that a site spends unreacted is counted, so a rate can exceed that step's. A reaction with no barrier, whose product lies below the bound molecule, is taken straight from the gas, with no wait as that molecule, so its rate is an upper limit. A layer's group that leaves as a molecule counts as lost only once it's in the gas. An H atom that splits off an arriving molecule on a metal is assumed not to return. The rate includes the wait for a molecule, so it can't exceed the collisions, and methods that all reach that limit may still differ on the barrier. Tunnelling, other conformers and a weakly bound molecule's free gliding are left out, so the spread isn't the whole error. These are single steps on an ideal face, and not rates of growth.", "celsius": [250, 400, 550], "pressures_Pa": {"precursor": 10, "inhibitor": 100, "co-reactant": 100}}, "surfaces": {"Mo(110)": {"is": "bare Mo(110)", "work_function_eV": {"r²SCAN+rVV10": 4.74}}, "SiO₂": {"is": "amorphous SiO₂ with 4.1 OH per nm²", "note": "This is one patch of 1.5 nm² of one glass, whose sites differ from each other and from other patches'. It has strained small rings, and hollows about 5 Å deep.", "slab's_band_edges_from_the_vacuum_eV": {"r²SCAN+rVV10": {"highest_filled": -8.15, "lowest_empty": -1.93}, "HSE06-D3(BJ)": {"highest_filled": -9.09, "lowest_empty": -1.75}}}}, "precursor_on_the_clean_surfaces": {"Mo(110)": {"cell": "1.12 nm², 64 atoms before the gas, 3×3 k-points and 510 eV", "doubts": ["Some of these results are doubtful; see the notes after them."], "whole_molecule": {"held_by": "4 bonds between its Mo and the face's Mo and 8 bonds between its Cl and the face's Mo", "shortest_distances_Å": {"its Mo to the face's Mo": 2.58, "its Cl to the face's Mo": 2.41}, "its_most_stretched_bond": "Mo–Cl, by 16%", "bader_charge_of_the_bound_molecule_e": -1.8, "binding_energy_eV": {"r²SCAN+rVV10": -6.78, "rev-vdW-DF2": -6.31, "optB88-vdW": -6.23, "spread": "0.55 eV (8%)"}, "vibrations": "calculated", "desorption": {"log10_prefactor_per_second_at_400_C": 17.4, "log10_rate_constant_per_second": {"r²SCAN+rVV10": [-46.6, -32.3, -23.3], "rev-vdW-DF2": [-42.0, -28.8, -20.4], "optB88-vdW": [-41.3, -28.2, -19.9], "spread": [5.3, 4.1, 3.4]}}}, "fastest_reaction_by_r²SCAN+rVV10_at_400_C": {"equation": "MoCl₅ → MoCl₄* + Cl*", "doubts": ["Some of these results are doubtful; see the notes after them."], "sort": "scission of its Mo–Cl bond", "bader_charge_of_the_gas's_atoms_at_its_end_e": -2.19, "reaction_energy_eV": {"r²SCAN+rVV10": -7.56, "rev-vdW-DF2": -6.98, "optB88-vdW": -6.85, "spread": "0.71 eV (9%)"}, "vibrations": "calculated", "notes_on_the_results": {"doubts": ["No barrier was found on the path to its product, so its rate is an upper limit."]}}, "log10_rate_of_the_fastest_reaction_per_site_per_second": {"r²SCAN+rVV10": [4.1, 4.1, 4.0], "rev-vdW-DF2": [4.1, 4.1, 4.0], "optB88-vdW": [4.1, 4.1, 4.0], "spread": [0.0, 0.0, 0.0]}, "notes_on_the_results": {"doubts": ["The search for poses also met a reacted state (MoCl₅ → MoCl₃* + Cl* + Cl*) at about -7.7 eV in r²SCAN+rVV10, below the bound molecule and every product on the surface that is given. No path to it is given, so the molecule may be held more firmly than these values and rates suggest."]}}, "SiO₂": {"cell": "1.45 nm², 101 atoms before the gas, 1×1 k-points and 540 eV", "whole_molecule": {"held_by": "1 bond between its Mo and the face's O and 1 hydrogen bond between its Cl and the face's H", "shortest_distances_Å": {"its Mo to the face's O": 2.28, "its Cl to the face's H": 2.11}, "bader_charge_of_the_bound_molecule_e": -0.04, "binding_energy_eV": {"r²SCAN+rVV10": -1.08, "rev-vdW-DF2": -0.9, "optB88-vdW": -1.18, "HSE06-D3(BJ)": -1.15, "spread": "0.28 eV (26%)"}, "vibrations": "calculated", "desorption": {"log10_prefactor_per_second_at_400_C": 17.6, "log10_rate_constant_per_second": {"r²SCAN+rVV10": [8.3, 10.4, 11.7], "rev-vdW-DF2": [10.0, 11.7, 12.8], "optB88-vdW": [7.4, 9.7, 11.1], "HSE06-D3(BJ)": [7.6, 9.9, 11.3], "spread": [2.6, 2.0, 1.7]}}}, "fastest_reaction_by_r²SCAN+rVV10_at_400_C": {"equation": "O–H* + MoCl₅ → O–MoCl₄* + HCl", "doubts": ["Some of these results are doubtful; see the notes after them."], "sort": "exchange of its Cl with the face's O–H", "lengths_at_its_top_Å": {"O–H, parting": 1.83, "H–Cl, forming": 1.31, "Mo–O, forming": 1.96}, "barrier_eV": {"r²SCAN+rVV10": 0.66, "rev-vdW-DF2": 0.6, "optB88-vdW": 0.56, "HSE06-D3(BJ)": 0.64, "spread": "0.10 eV (15%)"}, "top_eV": {"r²SCAN+rVV10": -0.41, "rev-vdW-DF2": -0.31, "optB88-vdW": -0.62, "HSE06-D3(BJ)": -0.51, "spread": "0.31 eV (76%)"}, "reaction_energy_with_the_by_product_in_the_gas_eV": {"r²SCAN+rVV10": -0.2, "rev-vdW-DF2": -0.15, "optB88-vdW": -0.4, "HSE06-D3(BJ)": -0.35, "spread": "0.25 eV (125%)"}, "the_same_with_the_product_settled_to_a_lower_form_which_the_rates_do_not_use_eV": {"r²SCAN+rVV10": -0.67, "rev-vdW-DF2": -0.5, "optB88-vdW": -0.65, "HSE06-D3(BJ)": -0.72, "spread": "0.22 eV (33%)"}, "desorption_barrier_of_the_by_product_eV": {"r²SCAN+rVV10": 0.34, "rev-vdW-DF2": 0.31, "optB88-vdW": 0.4, "HSE06-D3(BJ)": 0.37, "spread": "0.09 eV (26%)"}, "vibrations": "calculated", "log10_prefactor_per_second_at_400_C": 13.3, "notes_on_the_results": {"doubts": ["Another proposed path, which might be lower, came to nothing in DFT."]}}, "log10_rate_of_the_fastest_reaction_per_site_per_second": {"r²SCAN+rVV10": [3.1, 2.3, 1.8], "rev-vdW-DF2": [2.2, 1.6, 1.2], "optB88-vdW": [4.1, 3.7, 3.1], "HSE06-D3(BJ)": [3.8, 3.0, 2.4], "spread": [1.9, 2.1, 1.9]}, "other_reactions": [{"equation": "MoCl₅ → MoCl₄* + Cl*", "no_result": "DFT followed it, but its top, its product or its rate was unsound, so its values are left out. As calculated it wasn't clearly faster than those that are given, though it might be."}]}}, "inhibitor_on_the_clean_surfaces": {"Mo(110)": {"cell": "1.12 nm², 64 atoms before the gas, 3×3 k-points and 540 eV", "whole_molecule": {"held_by": "1 bond between its C and the face's Mo and 4 bonds between its O and the face's Mo", "shortest_distances_Å": {"its C to the face's Mo": 2.16, "its O to the face's Mo": 2.14}, "its_most_stretched_bond": "C–O, by 20%", "bader_charge_of_the_bound_molecule_e": -1.04, "binding_energy_eV": {"r²SCAN+rVV10": -2.06, "rev-vdW-DF2": -1.79, "optB88-vdW": -1.84, "spread": "0.27 eV (13%)"}, "vibrations": "calculated", "desorption": {"log10_prefactor_per_second_at_400_C": 18.1, "log10_rate_constant_per_second": {"r²SCAN+rVV10": [-1.1, 3.2, 5.9], "rev-vdW-DF2": [1.5, 5.2, 7.6], "optB88-vdW": [1.0, 4.8, 7.2], "spread": [2.6, 2.0, 1.7]}}}, "fastest_reaction_by_r²SCAN+rVV10_at_400_C": {"equation": "nPrCOOH → C₄H₇O* + O* + H*, in which further bonds part too", "sort": "scission of its O–H bond", "lengths_at_its_top_Å": {"O–H, parting": 1.24}, "bader_charge_of_the_gas's_atoms_at_its_end_e": -2.72, "barrier_eV": {"r²SCAN+rVV10": 0.48, "rev-vdW-DF2": 0.46, "optB88-vdW": 0.52, "spread": "0.06 eV (12%)"}, "top_eV": {"r²SCAN+rVV10": -1.58, "rev-vdW-DF2": -1.33, "optB88-vdW": -1.32, "spread": "0.26 eV (16%)"}, "reaction_energy_eV": {"r²SCAN+rVV10": -4.62, "rev-vdW-DF2": -4.22, "optB88-vdW": -4.25, "spread": "0.40 eV (9%)"}, "vibrations": "calculated", "log10_prefactor_per_second_at_400_C": 12.6, "notes_on_the_results": {"doubts": ["Bonds other than its own changed too, and the energies include that."]}}, "log10_rate_of_the_fastest_reaction_per_site_per_second": {"r²SCAN+rVV10": [5.4, 5.3, 5.3], "rev-vdW-DF2": [5.4, 5.3, 5.3], "optB88-vdW": [5.4, 5.3, 5.3], "spread": [0.0, 0.0, 0.0]}, "other_reactions": [{"equation": "nPrCOOH → C₄H₇O₂* + H*, by C–H scission", "doubts": ["Some of these results are doubtful; see the notes after them."], "r²SCAN+rVV10": {"top_eV": -1.53, "reaction_energy_eV": -2.21}, "notes_on_the_results": {"doubts": ["Its reaction energy is that of a lower form of the product, to which no way was calculated."]}}]}, "SiO₂": {"cell": "1.45 nm², 101 atoms before the gas, 1×1 k-points and 540 eV", "whole_molecule": {"held_by": "2 hydrogen bonds between its O and the face's H and 1 hydrogen bond between its H and the face's O", "shortest_distances_Å": {"its O to the face's H": 1.76, "its H to the face's O": 1.81}, "bader_charge_of_the_bound_molecule_e": 0.03, "binding_energy_eV": {"r²SCAN+rVV10": -1.33, "rev-vdW-DF2": -1.25, "optB88-vdW": -1.48, "HSE06-D3(BJ)": -1.36, "ωB97M-V": -1.31, "spread": "0.23 eV (17%)"}, "vibrations": "calculated", "desorption": {"log10_prefactor_per_second_at_400_C": 18.4, "log10_rate_constant_per_second": {"r²SCAN+rVV10": [6.7, 9.4, 11.0], "rev-vdW-DF2": [7.5, 10.0, 11.5], "optB88-vdW": [5.2, 8.2, 10.0], "HSE06-D3(BJ)": [6.4, 9.1, 10.8], "ωB97M-V": [6.9, 9.5, 11.1], "spread": [2.3, 1.8, 1.5]}}}, "fastest_reaction_by_r²SCAN+rVV10_at_400_C": {"equation": "OH* + nPrCOOH → C₄H₇O₂* + H₂O", "sort": "condensation of its O–H with the face's O–H group", "lengths_at_its_top_Å": {"O–H, parting": 1.15, "Si–O, parting": 1.78, "H–O, forming": 1.24, "Si–O, forming": 1.83}, "barrier_eV": {"r²SCAN+rVV10": 1.1, "rev-vdW-DF2": 1.06, "optB88-vdW": 1.14, "HSE06-D3(BJ)": 1.14, "ωB97M-V": 1.17, "spread": "0.11 eV (10%)"}, "top_eV": {"r²SCAN+rVV10": -0.23, "rev-vdW-DF2": -0.18, "optB88-vdW": -0.35, "HSE06-D3(BJ)": -0.22, "ωB97M-V": -0.14, "spread": "0.21 eV (91%)"}, "reaction_energy_with_the_by_product_in_the_gas_eV": {"r²SCAN+rVV10": -0.08, "rev-vdW-DF2": -0.03, "optB88-vdW": -0.2, "HSE06-D3(BJ)": -0.11, "ωB97M-V": -0.15, "spread": "0.17 eV"}, "the_same_with_the_product_settled_to_a_lower_form_which_the_rates_do_not_use_eV": {"r²SCAN+rVV10": -0.32, "rev-vdW-DF2": -0.32, "optB88-vdW": -0.47, "HSE06-D3(BJ)": -0.39, "ωB97M-V": -0.36, "spread": "0.15 eV (47%)"}, "desorption_barrier_of_the_by_product_eV": {"r²SCAN+rVV10": 0.62, "rev-vdW-DF2": 0.61, "optB88-vdW": 0.65, "HSE06-D3(BJ)": 0.62, "ωB97M-V": 0.54, "spread": "0.11 eV (18%)"}, "vibrations": "calculated", "log10_prefactor_per_second_at_400_C": 12.7}, "log10_rate_of_the_fastest_reaction_per_site_per_second": {"r²SCAN+rVV10": [1.4, 0.9, 0.7], "rev-vdW-DF2": [0.9, 0.6, 0.4], "optB88-vdW": [2.2, 1.8, 1.4], "HSE06-D3(BJ)": [1.3, 0.9, 0.6], "ωB97M-V": [0.5, 0.3, 0.1], "spread": [1.7, 1.5, 1.3]}, "other_reactions": [{"equation": "nPrCOOH → C₄H₇O₂* + H*, by O–H scission, opening one of the face's Si–O bonds", "r²SCAN+rVV10": {"top_eV": -0.17, "reaction_energy_eV": -0.87}, "notes_on_the_results": {"doubts": ["At 400 °C its product mostly falls back."]}}]}}, "inhibitor_layers": {"Mo(110)": {"form": "a layer of C₄H₇O and O from nPrCOOH, held by C–Mo and O–Mo bonds (nPrCOOH → C₄H₇O* + O* + ½ H₂)", "doubts": ["Some of these results are doubtful; see the notes after them."], "molecules_in_the_cell": 6, "molecules_per_nm2": 3.9, "height_Å": 5.7, "bonds_to_the_face_of_its_largest_fragment": {"C–Mo": {"for_each_molecule": 3.0, "mean_Å": 2.28}, "O–Mo": {"for_each_molecule": 2.2, "mean_Å": 2.17}}, "share_of_the_face_hidden_from_above": 0.97, "widest_opening_from_above_Å": 0.7, "widest_opening_with_one_missing_Å": 2.4, "energy_of_adding_the_first_eV": {"r²SCAN+rVV10": -4.09, "rev-vdW-DF2": -3.81, "optB88-vdW": -3.86, "spread": "0.28 eV (7%)"}, "loss_by_heat": {"equation": "C₄H₇O* → C₃H₇* + CO*", "doubts": ["An acid's layer on a metal may also decompose by C–O or C–H scission, which wasn't searched, and so may go far sooner than this.", "Some of these results are doubtful; see the notes after them."], "top_eV": {"r²SCAN+rVV10": 1.42, "rev-vdW-DF2": 1.41, "optB88-vdW": 1.4, "spread": "0.02 eV (1%)"}, "reaction_energy_eV": {"r²SCAN+rVV10": 1.34, "rev-vdW-DF2": 1.34, "optB88-vdW": 1.33, "spread": "0.01 eV (1%)"}, "vibrations": "calculated and estimated", "notes_on_the_results": {"doubts": ["By r²SCAN+rVV10 at 400 °C its product mostly falls back, so its rate of crossing is an upper limit on its decomposing by this path.", "In C₄H₇O* → C₃H₇* + CO* nothing was followed to the gas. Its products lie where the path ended, which may be far above their lowest places. So the molecule may decompose nearly as fast as it crosses that top."]}}, "loss_by_H₂": {"equation": "C₄H₇O* + H₂ → C₄H₈O + H* (one of its paths)", "doubts": ["Some of these results are doubtful; see the notes after them."], "top_eV": {"r²SCAN+rVV10": 0.41, "rev-vdW-DF2": 0.47, "optB88-vdW": 0.48, "spread": "0.07 eV (17%)"}, "reaction_energy_with_the_by_product_in_the_gas_eV": {"r²SCAN+rVV10": 0.97, "rev-vdW-DF2": 0.9, "optB88-vdW": 1.03, "spread": "0.13 eV (13%)"}, "vibrations": "calculated", "log10_rate_per_molecule_per_second": {"r²SCAN+rVV10": [-0.6, 0.9, 1.6], "rev-vdW-DF2": [-0.6, 0.6, 1.3], "optB88-vdW": [-1.2, 0.4, 1.2], "spread": [0.6, 0.5, 0.4]}, "notes_on_the_results": {"doubts": ["One of its bonds parts where no saddle was located, so its saddle is that of another stage.", "The layer is crowded, in that its weakest molecule gains 1.3 eV less than a lone one in r²SCAN+rVV10. Any one molecule's loss can relieve that, so a fast loss may only thin the layer."]}}, "notes_on_the_results": {"doubts": ["A lone molecule's first product reacted further as DFT relaxed it, and the layer is of what it became. In a crowded layer that might not happen."]}}, "SiO₂": {"form": "a layer of C₄H₇O₂ from nPrCOOH, held by O–Si bonds, in place of some of the face's OH (nPrCOOH + OH* → C₄H₇O₂* + H₂O)", "molecules_in_the_cell": 5, "molecules_per_nm2": 3.4, "height_Å": 3.8, "bonds_to_the_face": {"O–Si": {"for_each_molecule": 1.0, "mean_Å": 1.64}}, "hydrogen_bonds": {"the face's O–H to its O": {"for_each_molecule": 0.2, "mean_Å": 1.76}}, "share_of_the_face_hidden_from_above": 0.82, "widest_opening_from_above_Å": 2.8, "widest_opening_with_one_missing_Å": 3.6, "face's_protons_left_in_the_cell": {"O–H": 1}, "energy_of_adding_the_first_eV": {"r²SCAN+rVV10": -0.29, "rev-vdW-DF2": -0.31, "optB88-vdW": -0.46, "HSE06-D3(BJ)": -0.38, "ωB97M-V": -0.34, "spread": "0.17 eV (59%)"}, "loss_by_heat": {"equation": "C₄H₇O₂* + H* → C₃H₈ + CO₂*", "doubts": ["The step C₄H₇O₂* + H* → nPrCOOH uses up a cell's 1 remaining acidic H, so by itself it can take at most 1 of its 5 molecules, and only thins the layer.", "The step C₄H₇O₂* + H* → C₃H₈ + CO₂* uses up a cell's 1 remaining acidic H, so by itself it can take at most 1 of its 5 molecules, and only thins the layer.", "Some of these results are doubtful; see the notes after them."], "top_eV": {"r²SCAN+rVV10": 3.54, "rev-vdW-DF2": 3.42, "optB88-vdW": 3.34, "HSE06-D3(BJ)": 3.82, "ωB97M-V": 3.82, "spread": "0.48 eV (14%)"}, "reaction_energy_with_the_by_product_in_the_gas_eV": {"r²SCAN+rVV10": 1.91, "rev-vdW-DF2": 1.82, "optB88-vdW": 1.98, "HSE06-D3(BJ)": 1.92, "ωB97M-V": 1.94, "spread": "0.16 eV (8%)"}, "vibrations": "estimated", "notes_on_the_results": {"doubts": ["A stretch of its way has no located saddle, and a higher one may lie there.", "The layer is crowded, in that its weakest molecule gains 0.3 eV less than a lone one in r²SCAN+rVV10. Any one molecule's loss can relieve that, so a fast loss may only thin the layer."]}}, "loss_by_H₂": {"equation": "C₄H₇O₂* + H₂ → nPrCOOH + H*", "doubts": ["Some of these results are doubtful; see the notes after them."], "top_eV": {"r²SCAN+rVV10": 1.39, "rev-vdW-DF2": 1.37, "optB88-vdW": 1.44, "HSE06-D3(BJ)": 1.39, "ωB97M-V": 1.56, "spread": "0.19 eV (14%)"}, "reaction_energy_with_the_by_product_in_the_gas_eV": {"r²SCAN+rVV10": 1.33, "rev-vdW-DF2": 1.16, "optB88-vdW": 1.44, "HSE06-D3(BJ)": 1.15, "ωB97M-V": 1.36, "spread": "0.29 eV (22%)"}, "vibrations": "calculated", "log10_rate_per_molecule_per_second": {"r²SCAN+rVV10": [-11.1, -8.0, -6.0], "rev-vdW-DF2": [-11.0, -7.9, -5.9], "optB88-vdW": [-11.6, -8.4, -6.3], "HSE06-D3(BJ)": [-11.1, -8.0, -6.0], "ωB97M-V": [-12.8, -9.3, -7.0], "spread": [1.8, 1.4, 1.1]}, "notes_on_the_results": {"doubts": ["Another proposed path, which might be lower, came to nothing in DFT.", "One of its bonds parts where no saddle was located, so its saddle is that of another stage.", "The layer is crowded, in that its weakest molecule gains 0.3 eV less than a lone one in r²SCAN+rVV10. Any one molecule's loss can relieve that, so a fast loss may only thin the layer."]}}}}, "precursor_on_a_full_layer": {"Mo(110)": {"note": "These take the layer as given, though r²SCAN+rVV10 doesn't show it to stay at 400 or 550 °C.", "cell": "1.54 nm², with 166 atoms in the slab and its layer, 2×2 k-points and a cutoff of 540 eV", "doubts": ["Some of these results are doubtful; see the notes after them."], "whole_molecule": {"held_by": "the charge that it has traded with the surface, with no bond or hydrogen bond, going by distances", "shortest_distances_Å": {"its Cl to an inhibitor's H": 2.64}, "height_of_its_Mo_above_the_undisturbed_layer's_highest_heavy_atom_Å": 1.1, "bader_charge_of_the_bound_molecule_e": -0.61, "binding_energy_eV": {"r²SCAN+rVV10": -1.31, "rev-vdW-DF2": -1.0, "optB88-vdW": -1.27, "spread": "0.31 eV (24%)"}, "vibrations": "estimated", "desorption": {"log10_prefactor_per_second_at_400_C": 16.8, "log10_rate_constant_per_second": {"r²SCAN+rVV10": [5.6, 8.2, 9.7], "rev-vdW-DF2": [8.5, 10.4, 11.6], "optB88-vdW": [5.9, 8.4, 9.9], "spread": [2.9, 2.2, 1.9]}}}, "fastest_reaction_by_r²SCAN+rVV10_at_400_C": {"equation": "[O]* + MoCl₅ → Cl* + [O]MoCl₄, where the inhibitor's group is in square brackets", "doubts": ["Some of these results are doubtful; see the notes after them."], "sort": "an attack at the O that anchors the inhibitor, with a ligand going to the face's Mo", "lengths_at_its_top_Å": {"Mo–Cl, parting": 2.86, "Mo–O, forming": 2.39}, "barrier_eV": {"r²SCAN+rVV10": 0.61, "rev-vdW-DF2": 0.89, "optB88-vdW": 0.84, "spread": "0.28 eV (46%)"}, "top_eV": {"r²SCAN+rVV10": -0.7, "rev-vdW-DF2": -0.11, "optB88-vdW": -0.44, "spread": "0.59 eV (84%)"}, "reaction_energy_with_the_by_product_in_the_gas_eV": {"r²SCAN+rVV10": -0.02, "rev-vdW-DF2": -0.18, "optB88-vdW": -0.15, "spread": "0.16 eV"}, "vibrations": "estimated", "log10_prefactor_per_second_at_400_C": 12.0, "notes_on_the_results": {"doubts": ["The surface without what leaves was built afresh from the undisturbed layer, which gave a lower form than the search's own. No path to that form was searched."]}}, "log10_rate_of_the_fastest_reaction_per_site_per_second": {"r²SCAN+rVV10": [3.6, 2.9, 2.3], "rev-vdW-DF2": [-1.5, -1.4, -1.3], "optB88-vdW": [1.7, 1.0, 0.7], "spread": [5.1, 4.3, 3.6]}, "other_reactions": [{"doubts": ["Some of these results are doubtful; see the notes after them."], "r²SCAN+rVV10": {"top_eV": -1.31, "reaction_energy_eV": -1.9}, "notes_on_the_results": {"doubts": ["Its top is a constrained structure, and no saddle.", "At 400 °C its product mostly falls back.", "Its top is a structure with the whole precursor held where its way in between the inhibitors was hardest in the learned potential. That top, and so the barrier, are those of getting in between the inhibitors, and not of the change in bonds.", "The search moved inhibitors by up to 1.6 Å across the face, and the energies include that. No barrier to those moves was calculated, so the layer may block more than this shows.", "Other bonds changed too, or an inhibitor was pushed up, and the energies include that."]}}], "notes_on_the_results": {"doubts": ["The bound precursor is partly or wholly an ion, with no bond to the face or the layer. Such ions repel, so this binding holds only for about one to a cell, and doesn't show that they would fill the sites. No hybrid checked that transfer of charge, which semilocal functionals tend to overstate."]}}, "SiO₂": {"cell": "1.45 nm², with 156 atoms in the slab and its layer, 1×1 k-points and a cutoff of 540 eV", "not_searched": ["The clean face's reaction MoCl₅ → MoCl₄* + Cl* wasn't searched here."], "whole_molecule": {"held_by": "bonding of its Mo to an inhibitor's O", "shortest_distances_Å": {"its Mo to an inhibitor's O": 2.24}, "height_of_its_Mo_above_the_undisturbed_layer's_highest_heavy_atom_Å": -1.9, "bader_charge_of_the_bound_molecule_e": -0.07, "binding_energy_eV": {"r²SCAN+rVV10": -1.27, "rev-vdW-DF2": -1.1, "optB88-vdW": -1.43, "HSE06-D3(BJ)": -1.32, "spread": "0.33 eV (26%)"}, "vibrations": "estimated", "desorption": {"log10_prefactor_per_second_at_400_C": 17.6, "log10_rate_constant_per_second": {"r²SCAN+rVV10": [5.9, 8.5, 10.1], "rev-vdW-DF2": [7.5, 9.8, 11.2], "optB88-vdW": [4.3, 7.3, 9.2], "HSE06-D3(BJ)": [5.4, 8.1, 9.8], "spread": [3.2, 2.5, 2.0]}}}, "fastest_reaction_by_r²SCAN+rVV10_at_400_C": {"equation": "[C₄H₇O₂]* + MoCl₅ → Cl* + [C₄H₇O₂]MoCl₄, where the inhibitor's group is in square brackets", "doubts": ["Some of these results are doubtful; see the notes after them."], "sort": "an attack at the O that anchors the inhibitor, with a ligand going to the face's Si", "lengths_at_its_top_Å": {"Mo–Cl, parting": 2.55, "O–Si, parting": 1.98, "Mo–O, forming": 2.35, "Cl–Si, forming": 2.35}, "barrier_eV": {"r²SCAN+rVV10": 1.9, "rev-vdW-DF2": 1.88, "optB88-vdW": 1.85, "HSE06-D3(BJ)": 2.05, "spread": "0.20 eV (11%)"}, "top_eV": {"r²SCAN+rVV10": 0.63, "rev-vdW-DF2": 0.78, "optB88-vdW": 0.42, "HSE06-D3(BJ)": 0.73, "spread": "0.36 eV (57%)"}, "reaction_energy_with_the_by_product_in_the_gas_eV": {"r²SCAN+rVV10": 0.03, "rev-vdW-DF2": 0.08, "optB88-vdW": 0.29, "HSE06-D3(BJ)": 0.17, "spread": "0.26 eV"}, "desorption_barrier_of_the_by_product_eV": {"r²SCAN+rVV10": 1.03, "rev-vdW-DF2": 0.96, "optB88-vdW": 1.49, "HSE06-D3(BJ)": 1.14, "spread": "0.53 eV (51%)"}, "vibrations": "estimated", "log10_prefactor_per_second_at_400_C": 13.2, "notes_on_the_results": {"doubts": ["Its saddle wasn't followed down to the reactants and the products.", "Its saddle is so flat that the precursor's and the reacting atoms' vibrations show no unstable mode, so it may be only a shoulder."]}}, "log10_rate_of_the_fastest_reaction_per_site_per_second": {"r²SCAN+rVV10": [-7.4, -5.9, -4.9], "rev-vdW-DF2": [-8.8, -7.0, -5.8], "optB88-vdW": [-5.6, -4.3, -3.6], "HSE06-D3(BJ)": [-8.4, -6.6, -5.5], "spread": [3.2, 2.7, 2.2]}, "other_reactions": [{"equation": "O–H* + MoCl₅ → O–MoCl₄* + HCl", "doubts": ["Some of these results are doubtful; see the notes after them."], "r²SCAN+rVV10": {"top_eV": 1.55, "reaction_energy_with_the_by_product_in_the_gas_eV": 1.36}, "notes_on_the_results": {"doubts": ["Its saddle wasn't followed down to the reactants and the products."]}}]}}, "precursor_on_a_layer_with_one_molecule_missing": {"Mo(110)": {"note": "These take the layer as given, though r²SCAN+rVV10 doesn't show it to stay at 400 or 550 °C.", "cell": "1.54 nm², with 153 atoms in the slab and its layer, 2×2 k-points and a cutoff of 540 eV", "not_searched": ["No further reaction was searched, since in the learned potential the precursor reacts freely with the face itself."], "whole_molecule": "No adsorbed state in which it stays whole is given.", "fastest_reaction_by_r²SCAN+rVV10_at_400_C": {"equation": "MoCl₅ → MoCl₄* + Cl*", "doubts": ["Some of these results are doubtful; see the notes after them."], "sort": "scission of its Mo–Cl bond", "lengths_at_its_top_Å": {"Mo–Cl, parting": 3.03}, "top_eV": {"r²SCAN+rVV10": -3.19, "rev-vdW-DF2": -2.51, "optB88-vdW": -2.65, "spread": "0.68 eV (21%)"}, "reaction_energy_eV": {"r²SCAN+rVV10": -3.71, "rev-vdW-DF2": -3.17, "optB88-vdW": -3.33, "spread": "0.54 eV (15%)"}, "vibrations": "from the clean face and estimated", "notes_on_the_results": {"doubts": ["Other bonds changed too, or an inhibitor was pushed up, and the energies include that."]}}, "log10_rate_of_the_fastest_reaction_per_site_per_second": {"r²SCAN+rVV10": [4.1, 4.1, 4.0], "rev-vdW-DF2": [4.1, 4.1, 3.9], "optB88-vdW": [4.1, 4.1, 4.0], "spread": [0.0, 0.0, 0.1]}, "other_reactions": [{"equation": "MoCl₅ → its products* (Mo–Cl parted)", "doubts": ["Some of these results are doubtful; see the notes after them."], "r²SCAN+rVV10": {"reaction_energy_eV": -3.2}, "notes_on_the_results": {"doubts": ["No barrier was found.", "That nothing hinders its way from the gas is the learned potential's finding alone."]}}], "notes_on_the_results": {"doubts": ["No sound bound state of the whole precursor was found, but a pose reacted as DFT relaxed it."]}}, "SiO₂": {"cell": "1.45 nm², with 145 atoms in the slab and its layer, 1×1 k-points and a cutoff of 540 eV", "not_searched": ["The clean face's reaction MoCl₅ → MoCl₄* + Cl* wasn't searched here."], "whole_molecule": {"held_by": "bonding of its Mo to an inhibitor's O and hydrogen bonding of its Cl to the face's H", "shortest_distances_Å": {"its Cl to the face's H": 2.55, "its Mo to an inhibitor's O": 2.16}, "height_of_its_Mo_above_the_undisturbed_layer's_highest_heavy_atom_Å": -1.8, "bader_charge_of_the_bound_molecule_e": -0.1, "binding_energy_eV": {"r²SCAN+rVV10": -1.18, "rev-vdW-DF2": -1.03, "optB88-vdW": -1.33, "HSE06-D3(BJ)": -1.2, "spread": "0.30 eV (25%)"}, "vibrations": "estimated", "desorption": {"log10_prefactor_per_second_at_400_C": 17.8, "log10_rate_constant_per_second": {"r²SCAN+rVV10": [6.9, 9.3, 10.8], "rev-vdW-DF2": [8.4, 10.5, 11.8], "optB88-vdW": [5.5, 8.3, 10.0], "HSE06-D3(BJ)": [6.7, 9.2, 10.8], "spread": [2.9, 2.2, 1.8]}}}, "log10_rate_of_the_fastest_reaction_per_site_per_second": {"r²SCAN+rVV10": [1.3, 0.8, 0.6], "rev-vdW-DF2": [-0.2, -0.3, -0.4], "optB88-vdW": [2.7, 2.0, 1.5], "HSE06-D3(BJ)": [1.1, 0.7, 0.5], "spread": [2.9, 2.3, 1.9]}, "other_reactions": [{"equation": "[C₄H₇O₂]* + MoCl₅ → Cl* + [C₄H₇O₂]MoCl₄, where the inhibitor's group is in square brackets", "r²SCAN+rVV10": {"top_eV": 0.71, "reaction_energy_with_the_by_product_in_the_gas_eV": 0.14}}]}}, "comparison": {"about": "These are calculated steps on ideal slabs, and no forecast of whether or where a film grows, even where the methods agree. A rule that we built on such steps called 22 of 50 published cases of selective deposition rightly (44%), where always saying “no selectivity” gets 25. What follows comes from the same states as the rates above. The precursor's uptake is how often an empty site gains it for at least a second. Where the bound molecule stays that long, every collision is assumed to count, less any that a calculated saddle before that state turns back. Otherwise it's the collisions times the chance of its likeliest reaction that leaves its central atom there. It has a range where a product can fall back or carry that atom off, or where the whole molecule, if it ignored its neighbours, would fill most sites but leaves within a second, as the further step that uses that state up takes a second or no time. Where r²SCAN+rVV10 has a by-product leave within that second, its calculated exit is the further step, and gives no range. By our own criterion the inhibitor stays where a lone molecule takes the layer's form within 100 s at 100 Pa, and then can't return to the gas within a second. A form that loses an H to a metal, or an acidic one to a bare metallic nitride's N or a metal's adsorbed O (whose hop to the metal is assumed), stays instead unless it's over 0.2 eV uphill in free energy, with that H adsorbed or gone as H₂ at 0.1 Pa, and always where we lack the H's energy. The layer is then taken to be complete, unless heat removes one of its molecules, or takes one over the top of a scission on a metal (other than a β hydrogen's), within a second, which may only thin it, and the precursor then has no rate. Nor has it where a form that wouldn't last crosses such a top, or loses one of two fragments other than H, sooner than it returns to the gas. Otherwise, where no form stays the surface is taken to be clean, though a few molecules may still break there, and where only another form does, whose layer wasn't calculated, the precursor has no rate. A layer is full by our own cut-off on what a further molecule gains, and a missing molecule's site is as it was before the inhibitor came. Further bonds, cross-links and reactions of a molecule's leftover ligands are left out, and only a few sorts of loss were searched. A form that has given off a by-product is assumed not to return, though on a hydroxylated oxide it might, by taking a neighbouring OH's proton.", "the_inhibitor's_fate": {"Mo(110)": {"note": "These leave out a possible way of decomposing, which wasn't searched.", "r²SCAN+rVV10": ["stays as fragments", "thins or decomposes", "thins or decomposes"], "rev-vdW-DF2": ["stays as fragments", "thins or decomposes", "thins or decomposes"], "optB88-vdW": ["may decompose", "thins or decomposes", "thins or decomposes"]}, "SiO₂": {"r²SCAN+rVV10": ["stays unless it decomposes", "stays unless it decomposes", "stays unless it decomposes"], "rev-vdW-DF2": ["stays unless it decomposes", "stays unless it decomposes", "stays unless it decomposes"], "optB88-vdW": ["stays unless it decomposes", "stays unless it decomposes", "stays unless it decomposes"], "HSE06-D3(BJ)": ["stays unless it decomposes", "stays unless it decomposes", "stays unless it decomposes"], "ωB97M-V": ["stays unless it decomposes", "stays unless it decomposes", "stays unless it decomposes"]}}, "log10_of_the_precursor's_uptake_on_Mo(110)_over_that_on_SiO₂": {"without the inhibitor": {"r²SCAN+rVV10": [1.0, 1.8, 2.2], "rev-vdW-DF2": [2.0, 2.5, 2.8], "optB88-vdW": [0.0, 0.4, 1.0], "spread": [2.0, 2.1, 1.8]}}, "at_400_C": {"the inhibitor": "By r²SCAN+rVV10, on Mo(110) the inhibitor thins or decomposes, and on SiO₂ it stays unless it decomposes. On Mo(110) heat breaks up a better-held molecule of the layer in very roughly 10^-3 s (C₄H₇O* → C₃H₇* + CO*, +1.3 eV), though its fragments may rejoin. What that leaves can differ from the calculated gap. On Mo(110) H₂ removes a better-held molecule of the layer in very roughly 10^-1 s (C₄H₇O* + H₂ → C₄H₈O + H* (one of its paths), +1.0 eV), which may only thin it, as it's crowded. What that leaves can differ from the calculated gap. On Mo(110) the layer is of what a lone molecule went on to become (nPrCOOH → C₄H₇O* + O* + ½ H₂) after scission of its O–H bond, which might not happen in a crowd. On SiO₂ no path was found for a loss by heat (C₄H₇O₂* + H* → nPrCOOH), but its energy is only +1.6 eV, so heat may thin the layer.", "without the inhibitor": "By r²SCAN+rVV10, on Mo(110) the precursor binds by 6.8 eV and stays, and is assumed to be taken up at every collision, which is an upper limit, as any barrier on its way in is left out. On SiO₂ the precursor is taken up by reacting (O–H* + MoCl₅ → O–MoCl₄* + HCl), at about 10^2 s⁻¹. On SiO₂ that reaction may have an easier way than the one that is given, so the rate may be too low. Its calculated uptake is at least tenfold faster on Mo(110) by r²SCAN+rVV10 and rev-vdW-DF2, but within tenfold on the two by optB88-vdW. It's over 1 s⁻¹ on both by all 3 methods."}}, "run_times": {"about": "Measured hours of all the calculations that this pair draws on, most of which other records share. A card is a GPU.", "programs": ["dft", "dft", "PET-MAD-S 1.6.0", "simple-dftd3 1.7"], "r²SCAN+rVV10": {"core_hours": 2205.88}, "rev-vdW-DF2": {"core_hours": 187.12}, "optB88-vdW": {"core_hours": 198.0}, "HSE06-D3(BJ)": {"core_hours": 96.99, "card_hours": 0.08}, "ωB97M-V": {"core_hours": 115.8, "card_hours": 0.05}, "searches, and other runs": {"core_hours": 662.42, "card_hours": 0.25}}}